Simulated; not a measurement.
{"formula": "TlC4O2F2", "space_group": "P-1", "property": "effective masses", "method": {"name": "r²SCAN without spin–orbit coupling or phonons, as the bare bands' conductivity masses, averaged over each edge's carriers at 300 K", "program": "The DFT code and BoltzTraP2 26.3.1", "known_error": "We have no test on bands as narrow as its holes', whose masses depend strongly on the functional, and whose real carriers often hop as small polarons, while in our tests the electrons' masses of 12 semiconductors were 8% off HSE06's."}, "notes": ["A carrier's mass is the harmonic mean over directions.", "The distance to the next band is the least at one k-point, among the states within 0.1 eV of the edge.", "Spin–orbit coupling on its heavy atoms can change the masses markedly.", "Coordinates of k are in the reciprocal axes of the conventional cell.", "The remaining notes are on the crystal's structure and ground state.", "The gap in r²SCAN is typically 20 to 30% too narrow, by our tests."], "structure": {"cell": {"a": 3.692, "b": 6.804, "c": 10.156, "alpha": 106.77, "beta": 93.74, "gamma": 92.96}, "sites": [["Tl", "2i", 0.1755, 0.2871, 0.0914], ["C", "2i", 0.3844, 0.8856, 0.5819], ["C", "2i", 0.4, 0.7943, 0.4417], ["C", "2i", 0.4643, 0.1912, 0.7979], ["C", "2i", 0.484, 0.0934, 0.6446], ["O", "2i", 0.3353, 0.3637, 0.8352], ["O", "2i", 0.4247, 0.9088, 0.1226], ["F", "2i", 0.2568, 0.7672, 0.656], ["F", "2i", 0.288, 0.5954, 0.3912]], "relaxed_in": "r²SCAN", "starting_structure": "a measured one from the Crystallography Open Database"}, "values": {"electron_mass_mₑ": 1.2, "electron_masses_by_direction_mₑ": {"at 16° from [111]": 0.63, "at 29° from a": 1.9, "at 2° from [11−1]": 2.4}, "electron_density_of_states_mass_mₑ": 1.4, "effective_density_of_conduction_states_at_300_K_per_cm3": 3.9e+19, "conduction_bottom_at": "zone-boundary point k = (0.5, −0.5, 0)", "distance_to_the_next_conduction_band_eV": 0.79, "hole_mass_mₑ": 3.7, "hole_masses_by_direction_mₑ": {"at 4° from [1−10]": 1.7, "at 12° from the normal to the ab plane": 8.1, "at 31° from the normal to the bc plane": 11}, "hole_density_of_states_mass_mₑ": 4.9, "effective_density_of_valence_states_at_300_K_per_cm3": 2.7e+20, "valence_top_at": "zone-boundary point k = (0, 0.5, −0.5)", "distance_to_the_next_valence_band_eV": 0.02}, "ground_state": {"method": "r²SCAN", "program": "dft", "energy_above_hull_meV_per_atom": 264, "magnetic_order": "none"}, "run_times": {"this_property": ["r²SCAN single point with band energies, 5 runs (18 atoms, 36 k-points): from 9 s (bands at 122 k-points) to 22 s (bands at 292 k-points) on 16 vCPUs (AMD EPYC), summing to 67 s.", "BoltzTraP2, band interpolation and Boltzmann transport (18 atoms, 5 bands, 645 irreducible k-points): 10 s on 4 vCPUs (AMD EPYC).", "Together these used 19 vCPU-minutes."]}}